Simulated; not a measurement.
{"formula": "Rb2SiS3", "space_group": "C2/m", "property": "refractive index and optical absorption", "method": {"name": "r²SCAN+rVV10 by independent particles, moved to HSE06's gap, without excitons, local fields, phonons or spin–orbit coupling", "program": "dft", "known_error": "In our tests on 54 crystals with direct gaps over 1.2 eV, it missed the refractive index measured below the gap by 3% on average, while Abbe numbers were about a quarter too high, and absorption near the edge was often only half the measured."}, "notes": ["The onsets share the error of HSE06's gap. In our tests on 150 semiconductors to which it gave 1 to 4 eV, HSE06 missed the measured gap by 0.3 eV on average, and was up to about 1 eV too narrow in ionic ones.", "Coordinates of k are in the reciprocal axes of the conventional cell.", "The remaining notes are on the crystal's structure and ground state.", "The gap in r²SCAN+rVV10 is typically 20 to 30% too narrow, by our tests."], "values": {"refractive_index_at_long_wavelengths": 1.89, "electronic_permittivity": 3.59, "refractive_index_at_589_nm": 1.94, "refractive_index_at_589_nm_by_polarisation": {"along b": 1.88, "at 4° from a": 1.97, "nearly perpendicular to the ab plane": 1.98}, "birefringence_at_long_wavelengths": 0.088, "birefringence_at_589_nm": 0.102, "abbe_number": 26, "onset_of_direct_absorption_at_1_per_μm_eV": 4.52, "onset_above_band_gap_eV": 0.61, "onset_of_direct_absorption_at_10_per_μm_eV": 4.97, "direct_absorption_at_589_nm_per_μm": 0, "efficiency_of_an_ideal_solar_cell_0.5_μm_thick_by_direct_absorption_percent": 0.0}, "structure": {"cell": {"a": 13.145, "b": 6.821, "c": 9.48, "beta": 124.97}, "sites": [["Rb", "4i", 0.0809, 0, 0.3615], ["Rb", "4i", 0.303, 0, 0.1868], ["Si", "4i", 0.3844, 0, 0.8207], ["S", "4g", 0, 0.2627, 0], ["S", "4i", 0.2106, 0, 0.7773], ["S", "4i", 0.389, 0, 0.6059]], "relaxed_in": "r²SCAN+rVV10", "starting_structure": "a measured one from the Crystallography Open Database"}, "ground_state": {"method": "r²SCAN+rVV10", "program": "dft", "energy_above_hull_meV_per_atom": 0, "magnetic_order": "none"}, "notes_on_the_results": {"notes": ["Every transition is moved up by 0.71 eV, which makes the least direct gap 4.00 eV, as in HSE06. The band gap in HSE06 is 3.91 eV, and without phonons nothing is absorbed between the two.", "The transition across r²SCAN+rVV10's least direct gap, at the zone-boundary point k = (1, 0, −0.5), is forbidden or nearly so: its Kane energy 2|p|²/m is under 0.01 eV. The first transition at that point whose mean Kane energy is 1 eV or more lies 1.08 eV higher.", "Direct absorption that is under 1 per μm, but can still matter in a thick piece, begins at the least direct gap of 4.00 eV.", "Some polarisation reaches 1 per μm at 4.37 eV, and at 4.81 eV all of them do, a spread of 0.44 eV. The first polarisation lies at 17° from c and the last at 57° from c, 73° apart.", "Up to 11 eV, the mean ε₂, smoothed, has peaks of 2.4 at 5.6 eV and 7.4 at 8.7 eV."]}, "run_times": {"this_property": ["HSE06 single point with band energies (12 atoms, 18 k-points, bands at 5 k-points): 11 s on 16 vCPUs (AMD EPYC).", "r²SCAN+rVV10 single point with independent-particle optics, 2 runs (12 atoms, 48 k-points): 28 s (1 k-point for the optics, 27 empty bands) and 7.5 min (62 empty bands) on 4 vCPUs (AMD EPYC).", "Together these used 35 vCPU-minutes."]}}